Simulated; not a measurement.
{"formula": "C13H12Cl2O5", "space_group": "P2_1", "property": "band gap", "method": {"name": "HSE06, without phonons or spin–orbit coupling, but for the values that name the coupling", "program": "dft", "known_error": ""}, "notes": ["Coordinates of k are in the reciprocal axes of the conventional cell."], "values": {"band_gap_eV": 3.83, "gap_type": "direct", "valence_top_at": "zone-boundary point k = (0.5, 0, −0.5)", "conduction_bottom_at": "zone-boundary point k = (0.5, 0, −0.5)", "least_direct_gap_eV": 3.83, "band_gap_with_spin_orbit_eV": 3.83}, "structure": {"cell": {"a": 9.368, "b": 6.53, "c": 10.441, "beta": 100.68}, "sites": [["C", "2a", 0.0169, 0, 0.3338], ["C", "2a", 0.1069, 0.4897, 0.7843], ["C", "2a", 0.1654, 0.9927, 0.2949], ["C", "2a", 0.2913, 0.986, 0.5338], ["C", "2a", 0.2911, 0.9903, 0.405], ["C", "2a", 0.304, 0.4864, 0.2055], ["C", "2a", 0.3089, 0.494, 0.3383], ["C", "2a", 0.4254, 0.9854, 0.6255], ["C", "2a", 0.4307, 0.9785, 0.7597], ["C", "2a", 0.4547, 0.9705, 0.0309], ["C", "2a", 0.4344, 0.4786, 0.1571], ["C", "2a", 0.4447, 0.4919, 0.4251], ["C", "2a", 0.4493, 0.4941, 0.5623], ["H", "2a", 0.0029, 0.8663, 0.3937], ["H", "2a", 0.0462, 0.2906, 0.3759], ["H", "2a", 0.1719, 0.8567, 0.2347], ["H", "2a", 0.1781, 0.1244, 0.2328], ["H", "2a", 0.2113, 0.507, 0.7549], ["H", "2a", 0.1892, 0.9834, 0.568], ["H", "2a", 0.2126, 0.5136, 0.4813], ["H", "2a", 0.2009, 0.4881, 0.1383], ["H", "2a", 0.3304, 0.9734, 0.7968], ["H", "2a", 0.389, 0.8353, 1], ["H", "2a", 0.3903, 0.1085, 0.0045], ["H", "2a", 0.4944, 0.9663, 0.1356], ["O", "2a", -0.0043, 0.1758, 0.407], ["O", "2a", 0.1839, 0.5052, 0.3846], ["O", "2a", 0.3422, 0.4965, 0.6154], ["O", "2a", 0.4183, 0.9931, 0.3573], ["O", "2a", 0.4175, 0.4727, 0.0267], ["Cl", "2a", 0.0932, 0.6952, 0.8955], ["Cl", "2a", 0.1074, 0.2466, 0.8624]], "relaxed_in": "r²SCAN+rVV10", "starting_structure": "a measured one from the Crystallography Open Database"}, "ground_state": {"method": "r²SCAN+rVV10", "program": "dft", "energy_above_hull_meV_per_atom": 246, "band_gap_eV": 3.12, "magnetic_order": "none"}, "notes_on_the_results": {"notes": ["Spin–orbit coupling doesn't change the gap in r²SCAN on this structure, and so is taken not to change HSE06's.", "The remaining notes are on the crystal's structure and ground state.", "Its volume ends 6% smaller than in the measured structure from which it began. The calculation leaves out thermal and zero-point expansion."]}, "run_times": {"this_property": ["HSE06 single point with band energies (64 atoms, 12 k-points, bands at 6 k-points): 59 s on 16 vCPUs (Intel Xeon).", "r²SCAN single point, 2 runs (64 atoms): 14 s (18 k-points) and 65 s (60 k-points) on 16 vCPUs.", "r²SCAN single point with band energies, 2 runs (64 atoms, 18 k-points): 29 s (bands at 28 k-points) and 43 s (bands at 44 k-points) on 16 vCPUs (Intel Xeon).", "r²SCAN+SOC single point with band energies (64 atoms, 18 k-points, with a search for the band edges over many further k-points): 4.3 min on 16 vCPUs (Intel Xeon).", "Together these used 2.1 vCPU-hours.", "Of these, the runs added for a study of the band edges with spin–orbit coupling (methods run: r²SCAN, r²SCAN+SOC) used 1.8 vCPU-hours.", "A calculation may also rest on runs that weren't added for it."]}}